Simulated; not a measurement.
{"formula": "K2NaFeO3", "space_group": "Cmme", "property": "infrared spectrum", "method": {"name": "r²SCAN+U (U = 2.5 eV on Fe), from the harmonic vibrations at Γ and the Born charges, with those charges from Berry phases, and with the electronic permittivity in HSE06", "program": "dft", "known_error": "In our tests of r²SCAN on 200 measured infrared and Raman lines of 41 crystals, half of the frequencies were within 1.6% and nine in ten within 7%, soft ones worst, but no intensity was compared with a measurement; none of those tests was on a magnet."}, "notes": ["In our tests HSE06's electronic permittivity was 5% below the measured one in MnO, and 7 to 25% below PBEsol+U's in four oxides.", "By symmetry, the optical modes are 4Ag + 3B1g + 5B2g + 6B3g, seen in Raman spectra alone; 7B1u + 6B2u + 6B3u, seen in infrared spectra alone; and 2Au, seen in neither.", "Only a few kinds of bond are examined in naming a mode's motion, so it may also stretch others.", "The lines are at their harmonic, transverse frequencies. Stability away from Γ wasn't calculated. Intensities are areas, averaged over directions and for a mole of the formula as it's written. A relative one has the largest as 100, and is null where symmetry forbids the line. Brackets give the direction of the field that is absorbed. Only the main shares of the kinetic energy are given.", "The remaining notes are on the crystal's structure and ground state.", "In our tests on oxides, the gap in r²SCAN with a U missed measured ones by 0.5 eV on average, and was about as often too wide as too narrow.", "r²SCAN+U can choose the wrong magnetic order, or give one to a crystal that really has none."], "caution": "Some of these results are doubtful; see the notes after them.", "values": {"infrared_active_lines": 19, "strongest_line_cm-1": 591, "its_intensity_km_per_mol": 665, "total_intensity_km_per_mol": 2971, "highest_polar_longitudinal_frequency_cm-1": 734, "lines": [{"frequency_cm-1": 22, "symmetry": "B3u (∥ a)", "relative_intensity": 4, "raman_active": false, "kinetic_energy": "K 50%, O 39%"}, {"frequency_cm-1": 30, "symmetry": "B3g", "relative_intensity": null, "raman_active": true, "kinetic_energy": "K 63%, O 27%"}, {"frequency_cm-1": 80, "symmetry": "B1g", "relative_intensity": null, "raman_active": true, "kinetic_energy": "K 86%"}, {"frequency_cm-1": 84, "symmetry": "B2g", "relative_intensity": null, "raman_active": true, "kinetic_energy": "K 79%"}, {"frequency_cm-1": 92, "symmetry": "B2u (∥ b)", "relative_intensity": 8, "raman_active": false, "kinetic_energy": "K 78%"}, {"frequency_cm-1": 96, "symmetry": "B3u (∥ a)", "relative_intensity": 7, "raman_active": false, "kinetic_energy": "K 73%"}, {"frequency_cm-1": 127, "symmetry": "B1u (∥ c)", "relative_intensity": 3, "raman_active": false, "kinetic_energy": "K 80%"}, {"frequency_cm-1": 139, "symmetry": "B3g", "relative_intensity": null, "raman_active": true, "kinetic_energy": "O 43%, K 39%, Fe 17%"}, {"frequency_cm-1": 147, "symmetry": "B2g", "relative_intensity": null, "raman_active": true, "kinetic_energy": "K 98%"}, {"frequency_cm-1": 155, "symmetry": "B3u (∥ a)", "relative_intensity": 6, "raman_active": false, "kinetic_energy": "O 39%, K 37%, Fe 20%"}, {"frequency_cm-1": 157, "symmetry": "Ag", "relative_intensity": null, "raman_active": true, "kinetic_energy": "K 92%"}, {"frequency_cm-1": 165, "symmetry": "B2u (∥ b)", "relative_intensity": 8, "raman_active": false, "kinetic_energy": "O 69%, K 23%"}, {"frequency_cm-1": 177, "symmetry": "B1u (∥ c)", "relative_intensity": 14, "raman_active": false, "kinetic_energy": "K 64%, Na 15%"}, {"frequency_cm-1": 185, "symmetry": "B1g", "relative_intensity": null, "raman_active": true, "kinetic_energy": "Na 57%, O 29%"}, {"frequency_cm-1": 190, "symmetry": "B3g", "relative_intensity": null, "raman_active": true, "kinetic_energy": "K 88%"}, {"frequency_cm-1": 194, "symmetry": "B2u (∥ b)", "relative_intensity": 1, "raman_active": false, "kinetic_energy": "K 44%, O 36%"}, {"frequency_cm-1": 196, "symmetry": "B2g", "relative_intensity": null, "raman_active": true, "kinetic_energy": "Na 52%, O 21%, K 18%"}, {"frequency_cm-1": 207, "symmetry": "Au", "relative_intensity": null, "raman_active": false, "kinetic_energy": "O 100%"}, {"frequency_cm-1": 221, "symmetry": "B3u (∥ a)", "relative_intensity": 0, "raman_active": false, "kinetic_energy": "Na 44%, O 34%, Fe 21%"}, {"frequency_cm-1": 229, "symmetry": "B3g", "relative_intensity": null, "raman_active": true, "kinetic_energy": "Fe 36%, O 31%, Na 27%"}, {"frequency_cm-1": 230, "symmetry": "B1u (∥ c)", "relative_intensity": 3, "raman_active": false, "kinetic_energy": "Na 44%, O 24%, Fe 18%"}, {"frequency_cm-1": 242, "symmetry": "B2u (∥ b)", "relative_intensity": 24, "raman_active": false, "kinetic_energy": "Na 59%, O 22%, K 15%"}, {"frequency_cm-1": 248, "symmetry": "Ag", "relative_intensity": null, "raman_active": true, "kinetic_energy": "O 53%, Fe 43%"}, {"frequency_cm-1": 255, "symmetry": "B2g", "relative_intensity": null, "raman_active": true, "kinetic_energy": "O 51%, Na 35%"}, {"frequency_cm-1": 263, "symmetry": "B1g", "relative_intensity": null, "raman_active": true, "kinetic_energy": "O 68%, Na 31%"}, {"frequency_cm-1": 265, "symmetry": "B1u (∥ c)", "relative_intensity": 38, "raman_active": false, "kinetic_energy": "O 72%, Na 16%"}, {"frequency_cm-1": 292, "symmetry": "B3g", "relative_intensity": null, "raman_active": true, "kinetic_energy": "Na 70%"}, {"frequency_cm-1": 310, "symmetry": "B3u (∥ a)", "relative_intensity": 50, "raman_active": false, "kinetic_energy": "O 65%, Na 19%, Fe 15%"}, {"frequency_cm-1": 310, "symmetry": "Ag", "relative_intensity": null, "raman_active": true, "kinetic_energy": "O 56%, Fe 40%"}, {"frequency_cm-1": 314, "symmetry": "B1u (∥ c)", "relative_intensity": 0, "raman_active": false, "kinetic_energy": "O 82%"}, {"frequency_cm-1": 319, "symmetry": "B2u (∥ b)", "relative_intensity": 6, "raman_active": false, "kinetic_energy": "O 69%, Fe 24%"}, {"frequency_cm-1": 326, "symmetry": "Au", "relative_intensity": null, "raman_active": false, "kinetic_energy": "O 100%"}, {"frequency_cm-1": 349, "symmetry": "B2g", "relative_intensity": null, "raman_active": true, "kinetic_energy": "Fe 75%, O 20%"}, {"frequency_cm-1": 579, "symmetry": "B1u (∥ c)", "relative_intensity": 77, "raman_active": false, "kinetic_energy": "O 84%, Fe 16%", "motion": "stretches Fe–O"}, {"frequency_cm-1": 591, "symmetry": "B2u (∥ b)", "relative_intensity": 100, "raman_active": false, "kinetic_energy": "O 74%, Fe 26%", "motion": "stretches Fe–O"}, {"frequency_cm-1": 611, "symmetry": "B3g", "relative_intensity": null, "raman_active": true, "kinetic_energy": "O 77%, Fe 23%", "motion": "stretches Fe–O"}, {"frequency_cm-1": 617, "symmetry": "B3u (∥ a)", "relative_intensity": 91, "raman_active": false, "kinetic_energy": "O 88%", "motion": "stretches Fe–O"}, {"frequency_cm-1": 662, "symmetry": "Ag", "relative_intensity": null, "raman_active": true, "kinetic_energy": "O 91%", "motion": "stretches Fe–O"}, {"frequency_cm-1": 727, "symmetry": "B1u (∥ c)", "relative_intensity": 5, "raman_active": false, "kinetic_energy": "O 98%", "motion": "stretches Fe–O"}]}, "structure": {"cell": {"a": 6.209, "b": 10.982, "c": 6.671}, "sites": [["K", "4a", 0.25, 0, 0], ["K", "4g", 0, 0.25, 0.3433], ["Na", "4b", 0.25, 0, 0.5], ["Fe", "4g", 0, 0.25, 0.8342], ["O", "4e", 0.25, 0.25, 0], ["O", "8m", 0, 0.1063, 0.6862]], "relaxed_in": "r²SCAN+U (U = 2.5 eV on Fe)", "starting_structure": "a calculated one from the Materials Project"}, "ground_state": {"method": "r²SCAN+U", "program": "dft", "energy_above_hull_meV_per_atom": 0, "magnetic_order": "antiferromagnetic"}, "notes_on_the_results": {"notes": ["The second strongest line, at 617 cm⁻¹, is 91% as strong as the strongest, so a small error could make them change places.", "The Born charges, as means over directions and each element's atoms, are 1.12 for K, 1.06 for Na, 2.40 for Fe and −1.90 for O. A line's dipole needn't follow from the mean Born charges, since their principal values run from −3.46 to −1.15 for O.", "The polar mode at 22 cm⁻¹ is so soft that a small error in the forces would move it far.", "The lowest vibration at Γ, at 22 cm⁻¹, is too near zero to tell whether the crystal would distort."]}, "run_times": {"this_property": ["r²SCAN+U finite-difference Γ-point phonons with their ground state (28 atoms, 24 k-points, spin-polarised): 3.6 min on 16 vCPUs (AMD EPYC).", "r²SCAN+U single point with Berry-phase polarisation, 17 runs (28 atoms, 4×4×4 k-mesh, spin-polarised): 14 to 54 s each on 16 vCPUs, summing to 10 min.", "HSE06 single point (28 atoms, 16 k-points, spin-polarised): 35 s on 16 vCPUs (AMD EPYC).", "HSE06 DFPT permittivity and Born charges with their ground state (28 atoms, 16 k-points, further k-points of its own for the field's response, spin-polarised): 6.3 min on 32 vCPUs (AMD EPYC).", "Together these used 7.2 vCPU-hours."]}}